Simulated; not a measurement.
{"formula": "HgOsBr6", "space_group": "C2/c", "property": "effective masses", "method": {"name": "r²SCAN+rVV10 without spin–orbit coupling or phonons, as the bare bands' conductivity masses, averaged over each edge's carriers at 300 K", "program": "The DFT code and BoltzTraP2 26.3.1"}, "notes": ["A carrier's mass is the harmonic mean over directions.", "The distance to the next band is the least at one k-point, among the states within 0.1 eV of the edge.", "Spin–orbit coupling on its heavy atoms can change the masses markedly.", "Spin–orbit coupling splits a degenerate valence top, and can make the holes' density-of-states mass lighter.", "The moments are held in their order, which a real crystal may have lost at 300 K. Another order, even of nearly the same energy, can halve or double a heavy mass.", "The remaining notes are on the crystal's structure and ground state.", "Without a U, the gap in r²SCAN+rVV10 of a compound with moments on an open d shell can be several times too narrow.", "With spin–orbit coupling a gap in r²SCAN+rVV10 is usually too narrow, so it needn't be nearer the real one than the gap without.", "The magnetic orders were compared without spin–orbit coupling, which is strong on Os, and can change which is lowest.", "r²SCAN+rVV10 can choose the wrong magnetic order, or give one to a crystal that really has none."], "caution": "Some of these results are doubtful; see the notes after them.", "values": {"electron_mass_mₑ": 4.3, "electron_masses_by_direction_mₑ": {"at 3° from the normal to the ab plane": 3.7, "along b": 3.9, "at 3° from a": 5.7}, "electron_density_of_states_mass_mₑ": 3.7, "effective_density_of_conduction_states_at_300_K_per_cm3": 1.8e+20, "distance_to_the_next_conduction_band_of_its_spin_eV": 0.0, "hole_mass_mₑ": 1.4, "hole_masses_by_direction_mₑ": {"along [10−1]": 0.6, "at 20° from [101]": 3.2, "along b": 5.9}, "hole_density_of_states_mass_mₑ": 4.2, "effective_density_of_valence_states_at_300_K_per_cm3": 2.2e+20, "distance_to_the_next_valence_band_of_its_spin_eV": 0.0}, "structure": {"cell": {"a": 8.104, "b": 10.446, "c": 11.683, "beta": 100.17}, "sites": [["Hg", "4e", 0, 0.223, 0.25], ["Os", "4c", 0.25, 0.25, 0], ["Br", "8f", 0.0289, 0.3291, 0.464], ["Br", "8f", 0.1136, 0.0672, 0.8972], ["Br", "8f", 0.2189, 0.3713, 0.8126]], "relaxed_in": "r²SCAN+rVV10", "starting_structure": "a calculated one from the Alexandria database"}, "ground_state": {"method": "r²SCAN+rVV10", "program": "dft", "energy_above_hull_meV_per_atom": 26, "magnetic_order": "antiferromagnetic"}, "notes_on_the_results": {"notes": ["Two bands of one spin meet at the valence top, to within 5 meV.", "The gap of these bands, 0.95 eV, is well under HSE06's, 1.77, so their edges may be other states than the real ones, or have other shapes.", "The magnetic cell is twice as large as the crystal's primitive cell. That folds the bands, so the next band can be the same one, brought from another wavevector.", "The remaining notes are on the crystal's structure and ground state.", "The ground state's band edges weren't searched for again with spin–orbit coupling, so its gap with that may be too wide.", "By the formula's charges, its Os has four 5d electrons, and in an octahedron spin–orbit coupling usually leaves such an ion with no moment (J = 0). So the real crystal may well have no moments on Os, and no order of them. In our tests K₂OsBr₆ and Ba₂YIrO₆ kept their moments even with the coupling, though both are really non-magnetic (Warzanowski et al., doi:10.1103/PhysRevB.108.125120, 2023; and Hammerath et al., arXiv:1707.06027, 2017)."], "on_the_method": {"known_error": "We have no test on magnets or on bands as narrow as its electrons', whose masses depend strongly on the functional, and whose real carriers often hop as small polarons."}}, "run_times": {"this_property": ["r²SCAN+rVV10 single point with band energies, 9 runs (32 atoms, 40 k-points, spin-polarised): from 21 s (bands at 1 k-point) to 3.4 min (bands at 160 k-points) on 16 vCPUs (AMD EPYC), summing to 20 min.", "BoltzTraP2, band interpolation and Boltzmann transport (32 atoms, 22 bands, 482 irreducible k-points): 14 s on 4 vCPUs (AMD EPYC).", "Together these used 5.2 vCPU-hours."]}}